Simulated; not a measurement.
{"formula": "CsHoS2", "space_group": "R-3m", "property": "electric field gradients and quadrupole couplings", "method": {"name": "r²SCAN+rVV10", "program": "our DFT code", "known_error": "In our tests on 74 crystals, 83 quadrupole couplings of various elements lay typically 10% from the measured ones, and within 25% four times in five, though small ones can be far off."}, "notes": ["The gradients are for atoms at rest. Vzz is the tensor's principal value of largest size. A coupling is the size of eQVzz/h, for the isotope's tabulated quadrupole moment Q (Stone, IAEA, INDC(NDS)-0833, 2021).", "Any hyperfine field from the 4f moments of Ho is left out.", "The remaining notes are on the crystal's structure and ground state.", "Ho is calculated as trivalent, with its 4f electrons held in the core, so their moment and levels are left out. Its PAW file is pslibrary's, regenerated with an added f projector that was set by agreement with VASP.", "The gap in r²SCAN+rVV10 is usually too narrow, but the 4f levels that are left out, above all Pr's and Tb's, can really lie inside a wide gap, and make the real one narrower still."], "structure": {"cell": {"a": 4.032, "c": 24.042}, "sites": [["Cs", "3a", 0, 0, 0], ["Ho", "3b", 0, 0, 0.5], ["S", "6c", 0, 0, 0.2274]], "relaxed_in": "r²SCAN+rVV10", "starting_structure": "a calculated one from the Materials Project"}, "values": {"sites": {"Cs": {"Vzz_1e21_V_per_m2": -18.5, "asymmetry": 0.0, "isotope": "133Cs", "quadrupole_coupling_size_MHz": 1.53, "highest_NQR_line_MHz": 0.328}, "Ho": {"Vzz_1e21_V_per_m2": null}, "S": {"Vzz_1e21_V_per_m2": -0.28, "asymmetry": 0.0, "Vzz_axis": "along c", "isotope": "33S", "quadrupole_coupling_size_MHz": 0.466, "highest_NQR_line_MHz": 0.233}}}, "ground_state": {"method": "r²SCAN+rVV10", "program": "our DFT code", "energy_above_hull_meV_per_atom": 0, "magnetic_order_without_4f_moments": "none"}, "notes_on_the_results": {"notes": ["In 10²¹ V/m², Vzz comes out as +4.84 (asymmetry 0.00) at Ho. That isn't given as a value, since the 4f electrons are frozen as a round shell, which leaves out their own gradient.", "By Löwdin's projections, S's p orbital along the axis of Vzz holds 1.59 electrons, and the two across it 1.60 each on average. These counts move charge from anions to cations, so they compare only between sites with like neighbours, and to about 0.03 electron. In our tests an imbalance of under 0.2 electron followed the gradient poorly."]}, "run_times": {"this_property": ["Our DFT code, r²SCAN+rVV10 single point with electric field gradients (4 atoms, 392 k-points): 7 s on 4 vCPUs (AMD EPYC).", "Our DFT code, r²SCAN+rVV10 single point (4 atoms, 392 k-points): 9 s on 4 vCPUs (AMD EPYC).", "Together these used 64 vCPU-seconds."]}}